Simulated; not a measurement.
{"formula": "Sr2PtAg3Sn4", "space_group": "P-4m2", "property": "optical response and colour of a metal", "method": {"name": "r²SCAN", "program": "dft", "known_error": "In our tests on 21 metals, its reflectance near 633 nm missed the measured one by 4 percentage points in the median, but by 19 to 28 in copper, TiN and AuAl₂, and in an earlier test by 38 in VN."}, "notes": ["The spectrum is that of independent particles, without local fields or spin–orbit coupling. The free electrons' damping isn't calculated, but taken as 0.1 eV. The transitions between bands are smeared by 0.1 eV, and their lifetimes, which would smooth peaks and dips, are left out.", "A reflectance is a flat surface's at normal incidence, and the colour is that of its mirror reflection in daylight. They and ε are means over polarisations. The film is free-standing and has that mean ε, and the sunlight is AM1.5G. The sphere is far smaller than the wavelength, and a value for a range is a mean over photon energy. The dip is the lowest clear local minimum from 390 to 750 nm, and its place is only rough.", "r²SCAN puts the filled d bands of Ag too high, so any transitions from them begin too low, in a true metal by some tenths of an eV.", "The lowest plasmon is taken as the first energy at which ε₁ rises through zero with an ε₂ under 2, or under 5 if that zero is sharp. The strongest peak of energy loss can lie far higher. Over 8 eV ε₁ often grazes zero, so the plasmon can be many eV wide, and another zero could have counted. Its energy hasn't been tested against measurement."], "structure": {"cell": {"a": 4.7, "c": 11.307}, "sites": [["Sr", "2g", 0, 0.5, 0.2376], ["Pt", "1a", 0, 0, 0], ["Ag", "1b", 0.5, 0.5, 0], ["Ag", "2g", 0, 0.5, 0.641], ["Sn", "1c", 0.5, 0.5, 0.5], ["Sn", "1d", 0, 0, 0.5], ["Sn", "2g", 0, 0.5, 0.8805]], "relaxed_in": "r²SCAN", "starting_structure": "a calculated one from the Alexandria database"}, "values": {"unscreened_plasma_energy_of_free_electrons_eV": 5.11, "least_unscreened_plasma_energy_over_polarisations_eV": 3.03, "polarisation_of_plasmon_and_onset": "across c", "lowest_plasmon_eV": 11.4, "interband_onset_eV": null, "reflectance_percent": {"450 nm": 43, "550 nm": 49, "633 nm": 62, "650 nm": 64}, "permittivity_at_633_nm": {"ε1": -7.2, "ε2": 8.8}, "dip_in_reflectance": {"wavelength_nm": 520, "reflectance_percent": 38}, "interband_ε2": {"0.5 eV": 63, "0.75 eV": 37, "1 eV": 36, "1.25 eV": 17, "1.5 eV": 12, "2 eV": 8.2, "3 eV": 9.3, "5 eV": 5.6}, "plasmonic_quality_−ε1/ε2_at_633_nm": 0.82, "colour_CIELAB": {"L*": 76, "a*": 11, "b*": 8, "C*": 14}, "sunlight_absorbed_by_an_opaque_piece_percent": 36, "daylight_through_a_10_nm_film_percent": 47, "width_of_hyperbolic_range_eV": 0.0, "absorption_of_a_small_sphere_in_water_um2_per_um3": {"400 to 700 nm": 26, "700 to 1350 nm": 5.3}, "mean_interband_ε2_from_800_to_2500_nm": 30}, "ground_state": {"method": "r²SCAN", "program": "dft", "energy_above_hull_meV_per_atom": 56, "magnetic_order": "none"}, "notes_on_the_results": {"notes": ["The free electrons' plasma energy is 5.11 eV (5.9 across c and 3.0 along c). The plasmon is given for light polarised across c, where the crystal conducts best. With the transitions between bands, the lowest plasmon lies at 11.40 eV, where that polarisation's ε₁ rises through zero and ε₂, with the free electrons' part, is 0.92.", "Up to 8 eV, the mean ε₂ of the transitions between bands has a local peak of 9.3 at 3.0 eV. For light polarised across c, the ε₂ of the transitions between bands is already over 1 at 0.3 eV, the lowest energy that is looked at, so no onset is given. A clear window, in which it stays under 1 just above the plasmon, is looked for only where the plasmon lies under 5 eV.", "At 633 nm, depending on the polarisation, it reflects 65% across c and 57% along c, a contrast of 8 points.", "Between 0.5 and 5 eV, a small sphere of it in water absorbs with its most prominent peak at 2.28 eV, where its cross-section for each volume is 35 μm² per μm³ and ε is −1.5 + 6.0i for the polarisation that absorbs most. By 5 eV that cross-section has risen further, to 93. The sphere's plasmon needs ε₁ near −3.5 and a small ε₂.", "From 2.37 eV to 3.71 eV, ε₁ is negative for one polarisation and positive for another, and that is the widest of several such stretches. But to count as hyperbolic it has to be larger in size than ε₂ in both, and no such range is 0.05 eV wide. Within that stretch it comes nearest at 3.06 eV, where ε is −2.6 + 8.6i across c and 3.5 + 11i along c."]}, "run_times": {"this_property": ["r²SCAN single point with independent-particle optics (10 atoms, 256 k-points, 128-point k-mesh for the optics, 163 bands, k·p interpolation between the k-points): 2.2 min on 4 vCPUs (AMD EPYC)."]}}